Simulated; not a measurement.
{"step": "SiH4* → SiH3* + H*", "covered_by": "Cl*, 8 in the cell, or 8.2 a nm²", "face": "CsCl-type RuSi(110)", "about": "Part of a network of reactions for the thermal atomic layer deposition of RuSi on itself. The slab was cut from the crystal at rev-vdW-DF2's lattice (a = 2.931 Å), and is 6.3 Å thick, with its lowest 50% of atoms held and Ru and Si outermost. In rev-vdW-DF2 it had the lowest surface energy of 8 endings of 5 low-index faces that aren't polar, each in its smallest cell, at chemical potentials midway between those of the film's equilibria with its two neighbouring solids. In rev-vdW-DF2's tests of this slab with Cl, CO and an adatom, a finer k-mesh than the energies' moved an energy of adsorption by up to 0.03 eV (1.5%), a wider cell (where the site was the same) by 0.02 eV (1.1%), and more held layers by 0.04 eV (2.2%), where the percentages are of those energies' mean size. The film is taken to be this form of the crystal, though it may grow in another, or be amorphous.", "method": "Plane-wave PAW DFT in our DFT code. rev-vdW-DF2 made the structures and vibrations, from starts that learned potentials proposed, and r²SCAN+rVV10, optB88-vdW and RPBE are single points on those structures. optB88-vdW is close kin to rev-vdW-DF2, so their agreement shows little. RPBE has no dispersion, so it binds large fragments too weakly, to the slab and to each other. A star marks what is adsorbed. Energies are electronic, with no zero-point energy unless they say so. PET-MAD ran with D3 dispersion. The slab is Ru32Si32, with its lowest 32 atoms held, in a cell of 0.97 nm² by 22.5 Å, with a dipole correction. Its k-mesh is 2×2 shifted for structures and 3×3 for energies, which are extrapolated from a Gaussian smearing of 0.2 eV. Each energy had a search for lower electronic states. rev-vdW-DF2's also tested for a magnet, and the other methods have spin only where it found one. In a bond or a structure the slab's atoms are marked (s) and the layer's (l), and z is from the slab's highest atom under the layer alone. Atoms count as bonded within 1.22 times the sum of their covalent radii plus 0.1 Å, and hollows of different stacking aren't told apart. Wavenumbers are with the slab held still, so by the reduced mass the stretch of a bond to one of its atoms is too low, by up to about half where that atom is much the lighter. The layer is held still too, so the stretch of a heavy atom's bond to one of its light atoms can be several times too low. The layer's copies are spectators, and whatever the equation names is added to them. Every structure has that same count, which stay whole on the slab but are arranged anew, and its energy is taken against the layer alone, as its own search arranged it, which needn't be the lowest way. What is added can squeeze the spectators into the rest of a small cell, which can cost more than on a wide face at this coverage. Only a metal atom that is added, bare or in a complex, may bond to spectators, and not if one of its ligands is their like. Any other bond to one counts as another species, and so as another step. Whether such a layer would form, or last at a process's temperature, isn't tested here. Each reactant and product is at its lowest found, in a cell of its own with the whole layer. But SiH4* was sought by landing the free molecule, so a lower form may lie behind a barrier. A path may pass through such a form, and the values still count from the given one.", "the_layer_alone_in_rev-vdW-DF2": {"copies_by_their_bonds": {"Cl to 1 Ru": 2, "Cl to 2 Ru and 1 Si": 2, "Cl to 1 Ru and 1 Si": 2, "Cl to 1 Si": 2}}, "search": "The learned potential PET-MAD began 18 scans and 40 guesses with the bonds half made, tried tops in 64 further arrangements of the spectators, and refined the lowest. DFT tried 3 of its lowest paths, and a lower one may exist. Moves between sites, of the spectators too, are taken to be faster than the step.", "known_errors": ["Against 15 barriers of small molecules on Ru, Rh, Ir and NiAl, derived from measurements (three are those of functionals that match molecular beams, one of them RPBE), the mean absolute error was 0.41 eV (46% of the mean size) in rev-vdW-DF2, 0.50 (55%) in r²SCAN+rVV10, 0.35 (39%) in optB88-vdW and 0.16 (18%) in RPBE. On average rev-vdW-DF2 put the 7 from the gas 0.56 eV (77%) too low, the 5 splittings on the surface 0.29 eV (31%) too low and the 3 recombinations 0.28 eV (22%) too high. In rev-vdW-DF2, 29 differences between them of over 0.2 eV (0.87 on average) were 58% off, and 86% had the right sign. So rev-vdW-DF2 missed our pass mark (0.2 eV and 25%, with differences under 50% off and 85% right in sign). RPBE met it. Trends between faces are barely tested. No measured case had a halogen, a precursor or a large ligand, or was on Mo or a silicide.", "That check is of clean faces. Among spectators only two values were checked, water's binding among O on Ru and CO's barrier to burning among O on Rh (with 0.44 of a layer, against the measured 0.5), and the mean absolute error was 0.18 eV (20% of the mean size) in rev-vdW-DF2, 0.33 (37%) in r²SCAN+rVV10, 0.18 (21%) in optB88-vdW and 0.27 (30%) in RPBE. These are too few for a pass.", "A lower arrangement may exist. A fragment that is no step's reactant has seldom had such a start.", "Of 161 random states and tops on covered faces, a search twice as long from another seed found one lower by over 0.1 eV for 29 (18%), by 1.12 eV at most, and only a higher one for 25. It found one for 1 of the 2 that had none.", "In 14 random cases with no spin in the narrower cells, VASP's r²SCAN+rVV10 gave the saddles' heights over their two ends within 0.008 eV of this program's on average (1.0% of their mean size), and 0.04 eV at worst."], "outcome": "The top is a saddle that was converged on DFT's forces, with a negative curvature along its mode. DFT relaxations from its two sides gave the structures before and after it. Those could stop at 0.05 eV/Å, so either may be a shelf and no true minimum.", "top_above_the_reactants_eV": {"covered": {"rev-vdW-DF2": 0.38, "r²SCAN+rVV10": 0.39, "optB88-vdW": 0.42, "RPBE": 0.41, "range": "0.04 eV, 10% of their mean size (0.04 eV without RPBE)"}, "clean": {"rev-vdW-DF2": 0.35, "r²SCAN+rVV10": 0.44, "optB88-vdW": 0.36, "RPBE": 0.41}}, "top_above_the_free_molecule_eV": {"covered": {"r²SCAN+rVV10": -0.23, "optB88-vdW": -0.39, "RPBE": 0.73, "signs": "differ, but only by RPBE's"}, "clean": {"rev-vdW-DF2": -1.21, "r²SCAN+rVV10": -1.34, "optB88-vdW": -1.01, "RPBE": -0.53}}, "top_above_the_products_eV": {"covered": {"rev-vdW-DF2": 0.27, "r²SCAN+rVV10": 0.52, "optB88-vdW": 0.14, "RPBE": 0.27, "range": "0.38 eV, 127% of their mean size (0.38 eV without RPBE)"}, "clean": {"rev-vdW-DF2": 0.35, "r²SCAN+rVV10": 0.4, "optB88-vdW": 0.38, "RPBE": 0.38}}, "reaction_energy_eV": {"covered": {"rev-vdW-DF2": 0.11, "r²SCAN+rVV10": -0.12, "optB88-vdW": 0.27, "RPBE": 0.14, "range": "0.39 eV, 244% of their mean size (0.39 eV without RPBE)", "signs": "differ"}, "clean": {"rev-vdW-DF2": 0.0, "r²SCAN+rVV10": 0.05, "optB88-vdW": -0.03, "RPBE": 0.03}}, "rise_of_the_top_from_the_clean_face_eV": {"r²SCAN+rVV10": 1.1, "optB88-vdW": 0.62, "RPBE": 1.26, "signs": "agree"}, "rates": {"about": "By transition-state theory, at kT/h over the highest in free energy of the top and the two sides, with no tunnelling, diffusion or count of equivalent paths. Where two fragments meet, a constant is per site, and is to be multiplied by both coverages. The adsorbate's atoms vibrate harmonically on a rigid slab, with imaginary modes and those under 50 cm⁻¹ raised to that, which understates the entropy of what is loosely bound. They leave out the layer's own vibrations and the entropy of its arrangements.", "°C": [200, 300, 400], "forward": {"rev-vdW-DF2_zero_point_change_to_the_top_eV": -0.05, "rev-vdW-DF2_prefactor_over_the_top_at_300_°C_per_s": "7.6e+12", "log10_rate_constant_per_s": {"rev-vdW-DF2": [9.3, 10.0, 10.4], "r²SCAN+rVV10": [9.2, 9.9, 10.4], "optB88-vdW": [8.9, 9.7, 10.2], "RPBE": [9.0, 9.7, 10.2], "range": [0.4, 0.3, 0.2], "range_without_RPBE": [0.4, 0.3, 0.2]}}, "backward": {"rev-vdW-DF2_zero_point_change_to_the_top_eV": -0.01, "rev-vdW-DF2_prefactor_over_the_top_at_300_°C_per_s": "1.1e+13", "log10_rate_constant_per_s": {"rev-vdW-DF2": [10.2, 10.7, 11.1], "r²SCAN+rVV10": [7.6, 8.6, 9.3], "optB88-vdW": [11.6, 11.9, 12.1], "RPBE": [10.2, 10.7, 11.1], "range": [4.0, 3.3, 2.8], "range_without_RPBE": [4.0, 3.3, 2.8]}}, "from_the_gas": {"about": "Of an ideal gas that is trapped at every collision, and then either leaves or takes this step, on 15 sites a nm². It assumes a free way to where the path begins, which may be a ready hole in the layer, so the real chance may be orders of magnitude lower.", "collisions_per_site_and_s_at_10_Pa": [14000.0, 13000.0, 12000.0], "log10_chance_per_collision_if_the_way_in_is_free": {"rev-vdW-DF2": [-0.4, -0.8, -1.1], "r²SCAN+rVV10": [-1.3, -1.6, -1.8], "optB88-vdW": [-0.2, -0.4, -0.7], "RPBE": [-11.5, -10.1, -9.0], "range": [11.3, 9.7, 8.3], "range_without_RPBE": [1.1, 1.2, 1.1]}}}, "in_rev-vdW-DF2": {"apart": {"SiH4*": "Si to 2 Ru; H to 1 Ru (×2)", "H*": "H to 1 Ru and 1 Si", "SiH3*": "Si to 2 Ru and 1 Si; H to 1 Ru (×2)"}, "along_the_path": {"before": {"eV_against_the_top_on_the_structures_mesh": -0.42, "parting_Si1–H4_Å": 1.74, "bonded": "Si to 2 Ru; H to 1 Ru (×2)"}, "top": {"eV_against_the_top_on_the_structures_mesh": 0.0, "parting_Si1–H4_Å": 2.61, "bonded": "Si to 2 Ru; H to 1 Ru and 1 Si; H to 1 Ru"}, "after": {"eV_against_the_top_on_the_structures_mesh": -0.04, "parting_Si1–H4_Å": 3.02, "bonded": "Si to 2 Ru; H to 2 Ru and 1 Si; H to 1 Ru"}}, "at_the_top": {"bonds_to_the_slab_Å": {"Si1–Ru(s)": [2.43, 2.59], "H4–Ru(s)": [1.69], "H4–Si(s)": [1.76], "H5–Ru(s)": [1.74]}, "own_bonds_Å": {"Si1–H2": 1.49, "Si1–H3": 1.48, "Si1–H5": 1.66}, "bader_charge_e": -0.06, "bader_charges_e": {"Si1": 1.97, "H2": -0.61, "H3": -0.62, "H4": -0.34, "H5": -0.45}, "work_function_eV": {"the_layer_alone": 6.13, "with_it": 5.89}, "wavenumbers_cm-1": "305i 162 210 293 454 514 638 695 827 939 1326 1516 1638 2187 2206", "to_the_nearest_spectators_Å": ["H4–Cl(l) 2.61", "H5–Cl(l) 2.68", "Si1–Cl(l) 3.55"], "structure_Å": "Si1 0.00 0.00 1.34; H2 -0.89 0.67 2.33; H3 0.99 -0.81 2.10; H4 -0.77 -2.30 0.38; H5 0.94 1.33 1.00; Ru(s) 0.97 1.20 -0.74; Ru(s) -0.90 -0.99 -0.69; Si(s) 0.40 -3.61 0.22; Cl(l) -2.97 -2.69 1.72; Cl(l) 2.32 3.51 1.71; Cl(l) -1.09 3.37 1.40"}}, "notes": ["In RPBE the reactant lies above the free molecule at this structure, so barriers and rates from that state mean little there."], "doubts": ["The barrier to getting through the layer from the gas has no estimate here, and may be what limits this step.", "Some of these results are doubtful; see the notes after them."], "notes_on_the_results": {"doubts": ["SiH4*, with the layer, moves an atom of the slab by about 0.82 Å, so it doesn't simply lie on the face as that was cut.", "In rev-vdW-DF2 1 of 2 starts of SiH4* on the clean face didn't stay as they were. The lowest of those became SiH3* + H*, 0.78 eV above the given state, which may be short-lived.", "On PET-MAD 7 of 32 starts of SiH4* on the clean face broke up, so it may split as it lands. Its state is only the lowest that stayed whole.", "H*, with the layer, moves an atom of the slab by about 0.83 Å, so it doesn't simply lie on the face as that was cut.", "SiH3*, with the layer, moves an atom of the slab by about 0.86 Å, so it doesn't simply lie on the face as that was cut.", "The top, with the layer, moves an atom of the slab by about 0.98 Å, so it doesn't simply lie on the face as that was cut."]}, "run_times": ["a search for a fragment's layers with the learned potential PET-MAD (80 atoms): 1,948 s on 16 vCPUs (AMD EPYC).", "anneals by molecular dynamics, and relaxations with a learned potential, and not DFT (72 atoms): 99 s on one shared H100.", "relaxations with a learned potential, and not DFT (72 atoms): 2 s on one shared H100.", "rev-vdW-DF2 relaxation of a slab in our DFT code, 5 runs (72 atoms): 52 to 133 s each on 16 vCPUs (AMD EPYC, Intel Xeon).", "rev-vdW-DF2 single point on a slab in our DFT code, with a search for lower electronic states, 3 runs (72 to 77 atoms): 23 to 570 s each on 16 vCPUs (AMD EPYC, Intel Xeon).", "a search for a fragment's poses with the learned potential PET-MAD (69 atoms): 266 s on 16 vCPUs (AMD EPYC).", "a search for a step's saddles with the learned potential PET-MAD, 2 runs (69 to 77 atoms): 544 to 1,665 s each on 16 vCPUs (AMD EPYC).", "a search for a fragment's poses among spectators with the learned potential PET-MAD (77 atoms): 891 s on 16 vCPUs (AMD EPYC).", "rev-vdW-DF2 search for a saddle and its ends in our DFT code, with the learned potential PET-MAD choosing the steps (77 atoms): 1,438 s on 16 vCPUs (Intel Xeon).", "r²SCAN+rVV10 single point on a slab in our DFT code, with a search for lower electronic states, 2 runs (72 to 77 atoms): 116 to 233 s each on 16 vCPUs (AMD EPYC, Intel Xeon).", "optB88-vdW single point on a slab in our DFT code, with a search for lower electronic states, 2 runs (72 to 77 atoms): 45 to 83 s each on 16 vCPUs (AMD EPYC, Intel Xeon).", "RPBE single point on a slab in our DFT code, with a search for lower electronic states, 2 runs (72 to 77 atoms): 23 to 35 s each on 16 vCPUs (AMD EPYC).", "rev-vdW-DF2 force constants of an adsorbate by finite differences in our DFT code (77 atoms): 390 s on 16 vCPUs (Intel Xeon)."]}